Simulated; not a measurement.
{"formula": "YAgSnS3", "space_group": "Pnma", "property": "refractive index and optical absorption", "method": {"name": "r²SCAN by independent particles, moved to HSE06's gap, without excitons, local fields, phonons or spin–orbit coupling", "program": "dft", "known_error": "In our tests on 54 crystals with direct gaps over 1.2 eV, it missed the refractive index measured below the gap by 3% on average, while Abbe numbers were about a quarter too high, and absorption near the edge was often only half the measured."}, "notes": ["The onsets share the error of HSE06's gap. In our tests on 80 compounds of Cu or Ag, HSE06 missed the measured gap by 0.35 eV on average, and was usually too narrow.", "The remaining notes are on the crystal's structure and ground state.", "r²SCAN puts Cu's and Ag's filled d levels too high, so such a compound's gap is typically 0.6 to 1.1 eV too narrow, and can close."], "caution": "Some of these results are doubtful; see the notes after them.", "structure": {"cell": {"a": 8.506, "b": 3.996, "c": 16.629}, "sites": [["Ag", "4c", 0.0953, 0.25, 0.1092], ["Y", "4c", 0.1823, 0.25, 0.4403], ["Sn", "4c", 0.1693, 0.25, 0.7411], ["S", "4c", 0.0986, 0.25, 0.8945], ["S", "4c", 0.1302, 0.25, 0.2772], ["S", "4c", 0.3621, 0.25, 0.0498]], "relaxed_in": "r²SCAN", "starting_structure": "a calculated one from the Open Quantum Materials Database"}, "values": {"refractive_index_at_long_wavelengths": 2.83, "electronic_permittivity": 7.99, "refractive_index_at_589_nm": 3.24, "refractive_index_at_589_nm_by_polarisation": {"along a": 3.41, "along b": 3.33, "along c": 2.98}, "birefringence_at_long_wavelengths": 0.204, "birefringence_at_589_nm": 0.427, "abbe_number": null, "onset_of_direct_absorption_at_1_per_μm_eV": 1.95, "onset_above_band_gap_eV": 0.06, "onset_of_direct_absorption_at_10_per_μm_eV": 2.67, "direct_absorption_at_589_nm_per_μm": 3.0, "efficiency_of_an_ideal_solar_cell_0.5_μm_thick_by_direct_absorption_percent": 22.7}, "ground_state": {"method": "r²SCAN", "program": "dft", "energy_above_hull_meV_per_atom": 59, "magnetic_order": "none"}, "notes_on_the_results": {"notes": ["Every transition is moved up by 0.26 eV, which makes the least direct gap 1.90 eV, as in HSE06. That is also its band gap, to within 0.02 eV.", "The transition across r²SCAN's least direct gap, at Γ, is allowed: its Kane energy 2|p|²/m is 1.83 eV, as a mean over polarisations (5.5 along a, 0.00 along b and 0.00 along c). That is summed over the 2 transitions within about 0.03 eV of the lowest.", "Some polarisation reaches 1 per μm at 1.90 eV, and at 2.59 eV all of them do, a spread of 0.69 eV. By axis, it is first reached at 1.90 eV along a, 2.18 eV along b and 2.59 eV along c.", "Up to 9 eV, the mean ε₂, smoothed by 0.1 eV, has a peak of 12 at 4.8 eV.", "Light of 589 nm lies above the direct gap, so the index there is the real part of a complex one, which we haven't tested and which can change fast with the wavelength. The mean index rises by 0.3293 from 656 to 486 nm, for an Abbe number of 6.8, which doesn't count, since the crystal absorbs at or near those wavelengths.", "Sunlight (AM1.5G) offers 17.2 mA/cm² above the band gap of 1.89 eV, of which a film 500 nm thick on a mirror, with no reflection at its front, absorbs 15.5. With only the radiative loss of a perfect absorber with that gap, a film's efficiency would be 22.7%."]}, "run_times": {"this_property": ["HSE06 single point with band energies (24 atoms, 24 k-points, bands at 6 k-points): 37 s on 32 vCPUs (Intel Xeon).", "r²SCAN single point with independent-particle optics (24 atoms, 36 k-points, 18-point k-mesh for the optics, 248 bands, k·p interpolation between the k-points): 84 s on 4 vCPUs (AMD EPYC).", "r²SCAN single point with independent-particle optics (24 atoms, 36 k-points, 1 k-point for the optics, 61 empty bands): 32 s on 4 vCPUs (AMD EPYC).", "Together these used 27 vCPU-minutes."]}}